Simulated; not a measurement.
{"formula": "Cr2GaC", "space_group": "P6_3/mmc", "property": "the elastic constants, and the bulk, shear and Young's moduli", "method": {"name": "small strains, starting from the crystal as relaxed in vdW-DF-cx", "program": "VASP 6.6.1", "run_in": "vdW-DF-cx", "as_run": ["VASP strained the relaxed crystal, in vdW-DF-cx."], "in_general": "The cell is strained slightly along each independent direction, its atoms are relaxed, and the elastic constants are read from the stresses, in the ground state's own method and magnetic order. The moduli are Hill's means for a dense polycrystal at 0 K. They say how a perfect crystal gives at first, and nothing of when it yields or breaks. Our DFT code, VASP or ABINIT gives the forces and stresses, and our own scripts fit the constants to them. Outside our DFT code they also relax the atoms, and they correct VASP's stress for its cutoff."}, "notes": ["VASP strained the relaxed crystal, in vdW-DF-cx."], "structure": {"cell": {"a": 2.847, "c": 12.389}, "sites": [["Cr", "4f", "1/3", "2/3", 0.5854], ["Ga", "2c", "1/3", "2/3", 0.25], ["C", "2a", 0, 0, 0]], "relaxed_in": "vdW-DF-cx", "starting_structure": "a calculated one from the Materials Project"}, "values": {"bulk_modulus_in_GPa": 186, "shear_modulus_in_GPa": 125, "Young's_modulus_in_GPa": 307}, "notes_on_the_results": {"notes": ["Elastic constants in GPa (atoms relaxed under strains of about 2%, x along a and y in the plane of a and b, averaged over magnetic domains): C₁₁ = 333, C₁₂ = 81.4, C₁₃ = 127, C₃₃ = 345, C₄₄ = 141.", "A polycrystal, by Hill's mean: bulk modulus 186 GPa, shear modulus 125 GPa, Young's modulus 307 GPa, Poisson's ratio 0.22."]}, "run_times": {"this_calculation": ["The learned potential PET-OMat, finite-difference Hessian to precondition DFT's relaxation, 8 runs (16 atoms): 9 to 14 s each on 4 vCPUs (AMD EPYC), summing to 1.7 min.", "VASP, vdW-DF-cx relaxation in a fixed cell for the elastic constants, 8 runs (16 atoms, 1,200 k-points, spin-polarised): from 32 min (2 steps) to 2.7 h (3 steps) on 32 vCPUs (AMD EPYC), summing to 15 h.", "Together these used 466 vCPU-hours."]}}